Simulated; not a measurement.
{"formula": "NbVWMo2", "space_group": "P2_1/m", "property": "plasma frequency and Fermi velocity", "method": {"name": "r²SCAN", "program": "The DFT code and BoltzTraP2 26.3.1", "known_error": "In our tests on 28 metals, its plasma frequencies missed the measured ones by 13% in the median and were mostly too high, most of all in the magnets Fe and FeSn, at 1.7 and 2.6 times the measured."}, "notes": ["BoltzTraP2 interpolated the bands from 15219 irreducible k-points. The sums over the Fermi surface are at 300 K, without spin–orbit coupling. The plasma frequency is Drude's, unscreened. All electrons are taken to have one mean free path λ, which isn't calculated. Correlations that make electrons heavier are left out."], "structure": {"cell": {"a": 5.225, "b": 4.468, "c": 6.84, "beta": 101.78}, "sites": [["Nb", "2e", 0.0469, 0.25, 0.349], ["V", "2e", 0.2565, 0.25, 0.7551], ["W", "2e", 0.6445, 0.25, 0.5502], ["Mo", "2e", 0.4521, 0.25, 0.1467], ["Mo", "2e", 0.8475, 0.25, 0.9493]], "relaxed_in": "r²SCAN", "starting_structure": "a calculated one from the Alexandria database"}, "values": {"plasma_frequency_eV": 6.47, "rms_fermi_velocity_1e5_m_per_s": 6.9, "resistivity_times_mean_free_path_1e-16_ohm_m2": 8.61, "lowest_plasma_frequency_eV": 5.89, "highest_plasma_frequency_eV": 6.8, "resistivity_times_mean_free_path_along_best_axis_1e-16_ohm_m2": 7.99, "resistivity_times_mean_free_path_along_worst_axis_1e-16_ohm_m2": 9.83}, "ground_state": {"method": "r²SCAN", "program": "dft", "energy_above_hull_meV_per_atom": 48, "magnetic_order": "none"}, "notes_on_the_results": {"notes": ["The plasma frequency is 6.80 eV along [101], 6.69 along b and 5.89 at 15° from [10−1], with a root mean square of 6.47. On their own k-mesh, these sums have 0.53 states per eV and atom at the Fermi level.", "The resistivity times λ is 7.99 × 10⁻¹⁶ Ω m² along [101], 8.22 along b and 9.83 at 17° from [10−1], with a harmonic mean of 8.61."]}, "run_times": {"this_property": ["r²SCAN single point with band energies, 29 runs (10 atoms, 280 k-points): from 12 s (bands at 140 k-points) to 35 s (bands at 1,268 k-points) on 16 vCPUs (AMD EPYC), summing to 12 min.", "BoltzTraP2, band interpolation and Boltzmann transport, 4 runs (10 atoms): from 5 s (7 bands, 140 irreducible k-points) to 31 s (9 bands, 2,636 irreducible k-points) on 4 vCPUs (AMD EPYC), summing to 52 s.", "BoltzTraP2, band interpolation and Boltzmann transport, 2 runs (10 atoms, 9 bands): 1.8 min (7,365 irreducible k-points) and 13 min (15,219 irreducible k-points) on 32 vCPUs (AMD EPYC).", "Together these used 11 vCPU-hours."]}}